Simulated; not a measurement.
{"formula": "MoCrFe", "space_group": "R-3m", "property": "relaxed structure and formation energy", "method": {"name": "r²SCAN", "program": "dft", "known_error": "On magnetic metals in our tests, it missed measured formation enthalpies by 0.08 eV per atom and volumes by 2% on average. Its competing phases and elements may have used any of our builds. Put on one zero, their energies agreed within 0.13 meV per atom in nine of ten, but about one magnetic run in fifty ended in another state."}, "notes": ["A learned potential took the relaxation's first steps, and DFT finished it. No distortion of lower symmetry was looked for, except any that an order of spins or orbitals brings, so the crystal may be unstable against one.", "The hull is built from a list of measured and predicted phases of these elements, in the same method. Most of those were relaxed by a learned potential and then loosely by DFT, which in a few left the potential's cell as it was.", "In our tests the cohesive energies of 22 transition metals missed by 0.4 eV per atom on average, and a compound carries its elements' errors in proportion.", "The states at the Fermi level are averaged over about 0.1 eV.", "A label such as Mo1 counts that element's sites, in the structure's order.", "The formation energy is relative to bcc Mo, antiferromagnetic bcc Cr and ferromagnetic bcc Fe.", "Our list of phases has no other structure of this formula, so none was compared.", "r²SCAN puts the magnetic metals Cr, Fe and Co too low in energy beside many of their compounds, so one that has been made can seem unstable, most of all where that element is among its competing phases. In our tests, the formation energies of CoSb, Co₂P, Zr₂Co, HfCo₂, FeGe, FeSi and Cr₃Si lay about 0.1 to 0.2 eV per atom above measured ones, but those of Pt's alloys with Cr or Fe (CrPt₃, FePt, FePt₃ and Fe₃Pt) lay about as far below.", "r²SCAN can give a metal moments that are too large, or that the real one lacks, and can choose the wrong order."], "structure": {"cell": {"a": 4.768, "c": 35.314}, "sites": [["Mo", "6c", 0, 0, 0.2366], ["Mo", "6c", 0, 0, 0.32], ["Mo", "6c", 0, 0, 0.4586], ["Cr", "3a", 0, 0, 0], ["Cr", "6c", 0, 0, 0.1101], ["Cr", "9d", 0.5, 0, 0.5], ["Fe", "18h", 0.163, 0.837, 0.611]], "relaxed_in": "r²SCAN", "before_relaxation": {"source": "a calculated one from the Alexandria database", "space_group": "R-3m", "cell": {"a": 4.757, "c": 34.614}, "sites": [["Mo", "6c", 0, 0, 0.2389], ["Mo", "6c", 0, 0, 0.3184], ["Mo", "6c", 0, 0, 0.457], ["Cr", "3a", 0, 0, 0], ["Cr", "6c", 0, 0, 0.1077], ["Cr", "9d", 0.5, 0, 0.5], ["Fe", "18h", 0.1603, 0.8397, 0.6119]]}}, "values": {"formation_energy_eV_per_atom": 0.23, "energy_above_hull_meV_per_atom": 230, "cohesive_energy_eV_per_atom": 4.36, "band_gap_eV": 0.0, "states_at_fermi_level_per_eV_per_atom": 1.16, "unenhanced_sommerfeld_coefficient_mJ_per_K2_per_mol_of_atoms": 2.74, "density_g_per_cm3": 8.76, "volume_Å3_per_atom": 12.88, "magnetic_order": "ferrimagnetic", "kind_of_order_is_decided_in_this_method": true, "net_moment_μB_per_formula_unit": 1.37, "dimensions_of_bonding": 3, "is_polar": false, "nearest_neighbours_Å": {"Fe–Fe": 2.33, "Cr–Cr": 2.38, "Cr–Fe": 2.38, "Mo–Fe": 2.78, "Mo–Cr": 2.79}, "neighbours": {"Mo1": "6 Fe at 2.79 Å, 6 Cr (3 at 2.79 and 3 at 2.83 Å) and 4 Mo (3 at 2.93 and 1 at 2.95 Å)", "Mo2": "9 Fe (3 at 2.78 and 6 at 2.81 Å), 3 Cr at 2.79 Å and 4 Mo (3 at 2.91 and 1 at 2.95 Å)", "Mo3": "9 Cr at 2.80 Å, 3 Fe at 2.80 Å and 4 Mo (1 at 2.92 and 3 at 2.93 Å)", "Cr1": "6 Fe at 2.42 Å and 6 Mo at 2.79 Å [icosahedron]", "Cr2": "3 Fe at 2.38 Å, 3 Cr at 2.43 Å and 6 Mo (3 at 2.79 and 3 at 2.80 Å) [icosahedron]", "Cr3": "6 Cr (4 at 2.38 and 2 at 2.43 Å) and 6 Mo (4 at 2.80 and 2 at 2.83 Å) [icosahedron]", "Fe": "4 Fe (2 at 2.33 and 2 at 2.44 Å), 2 Cr at 2.38 and 2.42 Å and 6 Mo at 2.78 to 2.81 Å [icosahedron]"}, "lowest_mixture_of_other_formulas": [{"formula": "Cr", "share_of_atoms": 0.333}, {"formula": "Fe", "share_of_atoms": 0.333}, {"formula": "Mo", "share_of_atoms": 0.333}], "energy_above_that_mixture_meV_per_atom": 230}, "run_times": {"relaxation_and_ground_state": ["The learned potential PET-OMat, first guess at the structure, which DFT may not use (18 atoms): 8 s on 4 vCPUs (AMD EPYC).", "r²SCAN single point (18 atoms, 49 k-points, spin-polarised): 7.6 min on 4 vCPUs (Intel Xeon).", "r²SCAN single point, 4 runs (18 atoms, 242 k-points, spin-polarised, light settings): 1.8 to 9.1 min each on 16 vCPUs, summing to 21 min.", "r²SCAN relaxation, 6 runs: from 17 s (18 atoms, 200 k-points, 6 steps) to 2.0 min (18 atoms, 200 k-points, spin-polarised, 7 steps) on 16 vCPUs, summing to 6.3 min.", "r²SCAN single point (18 atoms, 242 k-points, light settings): 34 s on 4 vCPUs (Intel Xeon).", "r²SCAN single point, 73 runs (spin-polarised): from 8 s to 6.1 min (both of those: 18 atoms, 242 k-points, light settings) on 16 vCPUs, summing to 79 min.", "r²SCAN single point with band energies (18 atoms, 512 k-points, bands at 104 k-points, spin-polarised): 2.2 min on 16 vCPUs (Intel Xeon).", "Together these used 30 vCPU-hours."]}}